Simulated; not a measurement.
{"formula": "Ba2PdPt4Ge3", "space_group": "P-4m2", "property": "optical response and colour of a metal", "method": {"name": "r²SCAN", "program": "dft", "known_error": "In our tests on 21 metals, its reflectance near 633 nm missed the measured one by 4 percentage points in the median, but by 19 to 28 in copper, TiN and AuAl₂, and in an earlier test by 38 in VN."}, "notes": ["The spectrum is that of independent particles, without local fields or spin–orbit coupling. The free electrons' damping isn't calculated, but taken as 0.1 eV. The transitions between bands are smeared by 0.1 eV, and their lifetimes, which would smooth peaks and dips, are left out.", "A reflectance is a flat surface's at normal incidence, and the colour is that of its mirror reflection in daylight. They and ε are means over polarisations. The film is free-standing and has that mean ε, and the sunlight is AM1.5G. The sphere is far smaller than the wavelength, and a value for a range is a mean over photon energy. The dip is the lowest clear local minimum from 390 to 750 nm, and its place is only rough.", "The lowest plasmon is taken as the first energy at which ε₁ rises through zero with an ε₂ under 2, or under 5 if that zero is sharp. The strongest peak of energy loss can lie far higher. Over 8 eV ε₁ often grazes zero, so the plasmon can be many eV wide, and another zero could have counted. Its energy hasn't been tested against measurement."], "structure": {"cell": {"a": 4.493, "c": 10.341}, "sites": [["Ba", "2g", 0, 0.5, 0.243], ["Pd", "1a", 0, 0, 0], ["Pt", "1c", 0.5, 0.5, 0.5], ["Pt", "1d", 0, 0, 0.5], ["Pt", "2g", 0, 0.5, 0.8604], ["Ge", "1b", 0.5, 0.5, 0], ["Ge", "2g", 0, 0.5, 0.618]], "relaxed_in": "r²SCAN", "starting_structure": "a calculated one from the Alexandria database"}, "values": {"unscreened_plasma_energy_of_free_electrons_eV": 3.99, "least_unscreened_plasma_energy_over_polarisations_eV": 2.32, "polarisation_of_plasmon_and_onset": "across c", "lowest_plasmon_eV": 12.28, "interband_onset_eV": null, "reflectance_percent": {"450 nm": 43, "550 nm": 47, "633 nm": 50, "650 nm": 51}, "permittivity_at_633_nm": {"ε1": -2.0, "ε2": 13}, "dip_in_reflectance": {"wavelength_nm": 560, "reflectance_percent": 46}, "interband_ε2": {"0.5 eV": 74, "0.75 eV": 35, "1 eV": 28, "1.25 eV": 23, "1.5 eV": 18, "2 eV": 13, "3 eV": 7.9, "5 eV": 6.6}, "plasmonic_quality_−ε1/ε2_at_633_nm": 0.15, "colour_CIELAB": {"L*": 75, "a*": -3, "b*": 4, "C*": 5}, "sunlight_absorbed_by_an_opaque_piece_percent": 42, "daylight_through_a_10_nm_film_percent": 34, "width_of_hyperbolic_range_eV": 0.0, "absorption_of_a_small_sphere_in_water_um2_per_um3": {"400 to 700 nm": 24, "700 to 1350 nm": 7.0}, "mean_interband_ε2_from_800_to_2500_nm": 32}, "ground_state": {"method": "r²SCAN", "program": "dft", "energy_above_hull_meV_per_atom": 91, "magnetic_order": "none"}, "notes_on_the_results": {"notes": ["The free electrons' plasma energy is 3.99 eV (4.6 across c and 2.3 along c). The plasmon is given for light polarised across c, where the crystal conducts best. That polarisation's ε₁ first rises through zero at 2.12 eV, but with an ε₂ of 9.8 that is too damped to count as a plasmon. The lowest zero that is sharp, or has little loss, is the plasmon at 12.28 eV.", "For light polarised across c, the ε₂ of the transitions between bands is already over 1 at 0.3 eV, the lowest energy that is looked at, so no onset is given. A clear window, in which it stays under 1 just above the plasmon, is looked for only where the plasmon lies under 5 eV.", "At 633 nm, depending on the polarisation, it reflects 48% across c and 55% along c, a contrast of 7 points.", "The absorption of a small sphere of it in water has no strong, clear peak between 0.5 and 5 eV, but rises to 58 μm² per μm³ by 5 eV. The sphere's plasmon needs ε₁ near −3.5 and a small ε₂.", "From 6.19 eV to 7.28 eV, ε₁ is negative for one polarisation and positive for another, and that is the widest of several such stretches. But to count as hyperbolic it has to be larger in size than ε₂ in both, and no such range is 0.05 eV wide. Within that stretch it comes nearest at 6.48 eV, where ε is 0.49 + 5.4i across c and −0.71 + 6.1i along c."]}, "run_times": {"this_property": ["r²SCAN single point with independent-particle optics (10 atoms, 294 k-points, 147-point k-mesh for the optics, 175 bands, k·p interpolation between the k-points): 1.9 min on 4 vCPUs (AMD EPYC)."]}}